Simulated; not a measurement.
{"formula": "Rb7Fe2O8", "space_group": "P2_1/c", "property": "effective masses", "method": {"name": "r²SCAN+U without spin–orbit coupling or phonons, as the bare bands' conductivity masses, averaged over each edge's carriers at 300 K", "program": "The DFT code and BoltzTraP2 26.3.1"}, "notes": ["A carrier's mass is the harmonic mean over directions.", "The distance to the next band is the least at one k-point, among the states within 0.1 eV of the edge.", "A density-of-states mass is that of one band with both spins which would hold as many carriers.", "The moments are held in their order, which a real crystal may have lost at 300 K. Another order, even of nearly the same energy, can halve or double a heavy mass.", "Values are capped at 50 mₑ. A heavier mass is only rough, and the interpolation's noise can make it far too light.", "These masses can depend strongly on the U, and with the same U two codes differed by a quarter in one of our tests. Real carriers in such a crystal may hop as small polarons, which are left out.", "The remaining notes are on the crystal's structure and ground state.", "In our tests on oxides, the gap in r²SCAN with a U missed measured ones by 0.5 eV on average, and was about as often too wide as too narrow.", "r²SCAN+U can choose the wrong magnetic order, or give one to a crystal that really has none."], "caution": "Some of these results are doubtful; see the notes after them.", "structure": {"cell": {"a": 6.474, "b": 10.442, "c": 20.511, "beta": 93.83}, "sites": [["Rb", "4e", 0.0861, 0.0359, 0.1414], ["Rb", "4e", 0.1022, 0.6705, 0.8001], ["Rb", "4e", 0.21, 0.0531, 0.4506], ["Rb", "4e", 0.291, 0.7053, 0.1435], ["Rb", "4e", 0.2899, 0.1164, 0.9657], ["Rb", "4e", 0.3858, 0.493, 0.2829], ["Rb", "4e", 0.397, 0.1658, 0.6199], ["Fe", "4e", 0.2159, 0.1612, 0.2973], ["Fe", "4e", 0.2219, 0.7173, 0.4752], ["O", "4e", 0.0135, 0.2158, 0.5535], ["O", "4e", 0.0252, 0.581, 0.2249], ["O", "4e", 0.1324, 0.2024, 0.8425], ["O", "4e", 0.2292, 0.6113, 0.5393], ["O", "4e", 0.2962, 0.6448, 0.4054], ["O", "4e", 0.3771, 0.2302, 0.2386], ["O", "4e", 0.3741, 0.0311, 0.3299], ["O", "4e", 0.4029, 0.6728, 0.0051]], "relaxed_in": "r²SCAN+U (U = 2.5 eV on Fe)", "starting_structure": "a calculated one from the Materials Project"}, "values": {"electron_mass_mₑ": 22, "electron_masses_by_direction_mₑ": {"along b": 13, "along a": 18, "normal to the ab plane": "over 50"}, "electron_density_of_states_mass_mₑ": 6.2, "effective_density_of_conduction_states_at_300_K_per_cm3": 3.8e+20, "conduction_bottom_at": "Γ", "distance_to_the_next_conduction_band_of_its_spin_eV": 0.0, "distance_to_the_conduction_bottom_of_the_other_spin_eV": 1.42, "hole_mass_mₑ": 21, "hole_masses_by_direction_mₑ": {"along b": 13, "along a": 16, "normal to the ab plane": "over 50"}, "hole_density_of_states_mass_mₑ": 8.7, "effective_density_of_valence_states_at_300_K_per_cm3": 6.5e+20, "valence_top_at": "Γ", "distance_to_the_next_valence_band_of_its_spin_eV": 0.0, "distance_to_the_valence_top_of_the_other_spin_eV": 0.71}, "ground_state": {"method": "r²SCAN+U", "program": "dft", "energy_above_hull_meV_per_atom": 0, "magnetic_order": "ferromagnetic"}, "notes_on_the_results": {"notes": ["Electrons, whose edge lies at Γ: 12.6 mₑ along b, 18.2 along a and 1100 normal to the ab plane, with a harmonic mean of 22.2. Their density-of-states mass, that of one band with both spins which would hold as many carriers as all their valleys do, is 6.16 mₑ. Two bands of one spin meet at the edge, to within 5 meV. The other spin's edge lies about 1.42 eV higher.", "Holes, whose edge lies at Γ: 12.7 mₑ along b, 16.2 along a and 1500 normal to the ab plane, with a harmonic mean of 21.3. Their density-of-states mass, that of one band with both spins which would hold as many carriers as all their valleys do, is 8.73 mₑ. Two bands of one spin meet at the edge, to within 5 meV. The other spin's edge lies about 0.71 eV lower.", "The gap of these bands, 0.19 eV, is well under HSE06's, 1.34, but HSE06 can overstate the gaps of such compounds, so either may be the nearer.", "The real crystal may be a metal, without these band edges."], "on_the_method": {"known_error": "We have no test on magnets or on bands as narrow as its electrons' and holes', whose masses depend strongly on the functional and the U, and whose real carriers often hop as small polarons."}}, "run_times": {"this_property": ["r²SCAN+U single point with band energies, 7 runs (68 atoms, 30 k-points, spin-polarised): from 2.3 min (bands at 18 k-points) to 11 min (bands at 160 k-points) on 16 vCPUs, summing to 50 min.", "BoltzTraP2, band interpolation and Boltzmann transport (68 atoms, 16 bands, 108 irreducible k-points): 3 s on 4 vCPUs (Intel Xeon).", "Together these used 13 vCPU-hours."]}}